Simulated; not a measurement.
{"formula": "Ag2Au2In", "space_group": "C2/m", "property": "relaxed structure and formation energy", "method": {"name": "r²SCAN", "program": "dft", "known_error": "On alloys and other crystals with few anions or none in our tests, it missed measured formation enthalpies by 0.05 eV per atom and volumes by 1.5% on average. Its competing phases and elements may have used any of our builds. Put on one zero, their energies agreed within 0.13 meV per atom in nine of ten, but about one magnetic run in fifty ended in another state."}, "notes": ["The values with spin–orbit coupling rest on a further run, with no atom moved. All the others leave it out.", "The hull is built from a list of measured and predicted phases of these elements, in the same method. Most of those were relaxed by a learned potential and then loosely by DFT, which in a few left the potential's cell as it was.", "In our tests the cohesive energies of 22 transition metals missed by 0.4 eV per atom on average, and a compound carries its elements' errors in proportion.", "The states at the Fermi level are averaged over about 0.1 eV.", "A label such as Ag1 counts that element's sites, in the structure's order.", "The formation energy is relative to fcc Ag, fcc Au and tetragonal In."], "values": {"formation_energy_eV_per_atom": -0.126, "energy_above_hull_meV_per_atom": 26, "cohesive_energy_eV_per_atom": 3.12, "band_gap_eV": 0.0, "states_at_fermi_level_per_eV_per_atom": 0.26, "unenhanced_sommerfeld_coefficient_mJ_per_K2_per_mol_of_atoms": 0.62, "density_g_per_cm3": 13.26, "volume_Å3_per_atom": 18.15, "magnetic_order": "none", "formation_energy_with_spin_orbit_eV_per_atom": -0.125, "band_gap_with_spin_orbit_eV": 0.0, "states_at_fermi_level_with_spin_orbit_per_eV_per_atom": 0.27, "dimensions_of_bonding": 3, "is_polar": false, "nearest_neighbours_Å": {"Ag–Ag": 2.9, "Au–In": 2.91, "Ag–Au": 2.92, "Au–Au": 2.92}, "neighbours": {"Ag1": "2 Ag at 2.90 and 2.97 Å, 7 Au at 2.93 to 2.97 Å and 3 In (1 at 2.93 and 2 at 2.95 Å) [cuboctahedron]", "Ag2": "5 Au (2 at 2.92, 2 at 2.96 and 1 at 3.00 Å), 3 In (1 at 2.93 and 2 at 3.00 Å) and 4 Ag (3 at 2.93 and 1 at 2.97 Å) [cuboctahedron]", "Au1": "3 In (1 at 2.91 and 2 at 2.95 Å), 5 Ag (2 at 2.93, 2 at 2.95 and 1 at 2.97 Å) and 4 Au (1 at 2.93, 2 at 2.94 and 1 at 2.95 Å) [cuboctahedron]", "Au2": "2 Au at 2.92 and 2.95 Å, 7 Ag (2 at 2.92, 4 at 2.96 and 1 at 3.00 Å) and 3 In at 2.95 Å [cuboctahedron]", "In": "6 Au (1 at 2.91 and 5 at 2.95 Å) and 6 Ag (2 at 2.93, 2 at 2.95 and 2 at 3.00 Å) [cuboctahedron]"}, "lowest_mixture_of_other_formulas": [{"formula": "AuIn", "space_group": "Cmcm", "share_of_atoms": 0.4, "formation_energy_eV_per_atom": -0.28, "structure_is_from": "our own calculations"}, {"formula": "Ag3Au", "space_group": "Pm-3m", "share_of_atoms": 0.32, "formation_energy_eV_per_atom": -0.059, "structure_is_from": "the Materials Project"}, {"formula": "Ag4Au3", "space_group": "Immm", "share_of_atoms": 0.28, "formation_energy_eV_per_atom": -0.074, "structure_is_from": "Alexandria"}], "energy_above_that_mixture_meV_per_atom": 26}, "structure": {"cell": {"a": 9.295, "b": 4.184, "c": 9.335, "beta": 88.94}, "sites": [["Ag", "4i", 0.0498, 0, 0.3516], ["Ag", "4i", 0.1495, 0, 0.0473], ["Au", "4i", 0.3509, 0, 0.451], ["Au", "4i", 0.4537, 0, 0.1502], ["In", "4i", 0.2478, 0, 0.7476]], "relaxed_in": "r²SCAN", "before_relaxation": {"source": "a calculated one from the Alexandria database", "space_group": "C2/m", "cell": {"a": 9.869, "b": 4.57, "c": 8.501, "beta": 100.49}, "sites": [["Ag", "4i", 0.0539, 0, 0.3498], ["Ag", "4i", 0.1514, 0, 0.0424], ["Au", "4i", 0.3554, 0, 0.4403], ["Au", "4i", 0.456, 0, 0.1473], ["In", "4i", 0.252, 0, 0.7403]]}}, "notes_on_the_results": {"notes": ["DFT reaches this structure both by itself and after a learned potential has taken the relaxation's first steps. No distortion of lower symmetry was looked for, except any that an order of spins or orbitals brings, so the crystal may be unstable against one.", "Another structure of this formula, one from Alexandria in space group C2/c, lies 5 meV per atom below the crystal. That structure has a formation energy of −0.131 eV per atom and 18.1 Å³ per atom, and is listed with 10 atoms in its primitive cell. On its own mesh of k-points, that structure's gap is zero in r²SCAN.", "No lower state came from starting with parallel spins."]}, "run_times": {"relaxation_and_ground_state": ["The learned potential PET-MAD, first guess at the structure, which DFT may not use (10 atoms): 17 s on 4 vCPUs (AMD EPYC).", "r²SCAN single point, 3 runs (10 atoms): from 15 s (180 k-points, light settings) to 17 s (60 k-points, spin-polarised) on 4 vCPUs (Intel Xeon), summing to 49 s.", "r²SCAN single point, 3 runs (10 atoms): from 9 s (180 k-points, spin-polarised, light settings) to 13 s (576 k-points) on 16 vCPUs, summing to 31 s.", "r²SCAN relaxation, 6 runs (10 atoms): from 5 s (80 k-points, 3 steps) to 24 s (576 k-points, 5 steps) on 16 vCPUs, summing to 68 s.", "r²SCAN single point with band energies (10 atoms, 288 k-points, bands at 347 k-points): 20 s on 16 vCPUs (AMD EPYC).", "r²SCAN single point with density of states (10 atoms, 144 k-points, 1,152-point k-mesh for the density of states): 11 s on 16 vCPUs (Intel Xeon).", "r²SCAN+SOC single point with density of states (10 atoms, 144 k-points, 1,152-point k-mesh for the density of states): 2.8 min on 16 vCPUs (Intel Xeon).", "Together these used 83 vCPU-minutes."]}}